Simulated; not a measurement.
{"formula": "AgPbSbS3", "space_group": "P2_1/c", "property": "refractive index and optical absorption", "method": {"name": "r²SCAN by independent particles, moved to HSE06's gap, without excitons, local fields, phonons or spin–orbit coupling", "program": "dft", "known_error": "In our tests on 54 crystals with direct gaps over 1.2 eV, it missed the refractive index measured below the gap by 3% on average, while Abbe numbers were about a quarter too high, and absorption near the edge was often only half the measured."}, "notes": ["Local fields, which are strong in a molecule or a molecular ion, would lower the index most along its bonds, and can halve the birefringence. If p, d or f levels of Pb and Sb form a band edge, spin–orbit coupling mixes them, which can brighten a weak or forbidden transition, though not one that parity forbids, and can shrink the spread between polarisations.", "The onsets share the error of HSE06's gap. In our tests on 56 compounds of Tl, Pb or Bi, HSE06 without spin–orbit coupling missed the measured gap by 0.5 eV on average, and was usually too wide.", "Coordinates of k are in the reciprocal axes of the conventional cell.", "The remaining notes are on the crystal's structure and ground state.", "r²SCAN puts Cu's and Ag's filled d levels too high, so such a compound's gap is typically 0.6 to 1.1 eV too narrow, and can close.", "With spin–orbit coupling a gap in r²SCAN is usually too narrow, so it needn't be nearer the real one than the gap without."], "caution": "Some of these results are doubtful; see the notes after them.", "structure": {"cell": {"a": 6.054, "b": 12.872, "c": 7.619, "beta": 91.17}, "sites": [["Ag", "4e", 0.2177, 0.2375, 0.3808], ["Pb", "4e", 0.2614, 0.5845, 0.353], ["Sb", "4e", 0.2655, 0.5899, 0.8622], ["S", "4e", 0.1304, 0.1272, 0.6427], ["S", "4e", 0.266, 0.057, 0.1496], ["S", "4e", 0.3543, 0.7203, 0.6381]], "relaxed_in": "r²SCAN", "starting_structure": "a measured one from the Crystallography Open Database"}, "values": {"refractive_index_at_long_wavelengths": 3.0, "electronic_permittivity": 9.01, "refractive_index_at_589_nm": 3.55, "refractive_index_at_589_nm_by_polarisation": {"at 42° from c": 3.41, "along b": 3.59, "at 41° from a": 3.65}, "birefringence_at_long_wavelengths": 0.135, "birefringence_at_589_nm": 0.241, "abbe_number": null, "onset_of_direct_absorption_at_1_per_μm_eV": 2.17, "onset_above_band_gap_eV": 0.27, "onset_of_direct_absorption_at_10_per_μm_eV": 2.45, "direct_absorption_at_589_nm_per_μm": 0.61, "efficiency_of_an_ideal_solar_cell_0.5_μm_thick_by_direct_absorption_percent": 18.3}, "ground_state": {"method": "r²SCAN", "program": "dft", "energy_above_hull_meV_per_atom": 6, "magnetic_order": "none"}, "notes_on_the_results": {"notes": ["Every transition is moved up by 0.45 eV, which makes the least direct gap 1.93 eV, as in HSE06. The band gap in HSE06 is 1.89 eV, and without phonons nothing is absorbed between the two.", "The transition across r²SCAN's least direct gap, at a point near k = (0.46, 0, −0.08), is weak: its Kane energy 2|p|²/m is 0.10 eV, as a mean over polarisations. The first transition at that point whose mean Kane energy is 1 eV or more lies 0.57 eV higher.", "Some polarisation reaches 1 per μm at 2.04 eV, and at 2.21 eV all of them do, a spread of 0.17 eV. The first polarisation lies at 18° from c and the last along b, 90° apart.", "Up to 9 eV, the mean ε₂, smoothed by 0.1 eV, has a peak of 13 at 3.9 eV.", "Light of 589 nm lies above the direct gap, so the index there is the real part of a complex one, which we haven't tested and which can change fast with the wavelength. The mean index rises by 0.4852 from 656 to 486 nm, for an Abbe number of 5.3, which doesn't count, since the crystal absorbs at or near those wavelengths.", "Sunlight (AM1.5G) offers 17.1 mA/cm² above the band gap of 1.89 eV, of which a film 500 nm thick on a mirror, with no reflection at its front, absorbs 12.5. With only the radiative loss of a perfect absorber with that gap, a film's efficiency would be 18.3%.", "Spin–orbit coupling, which is left out, narrows the least direct gap by 0.27 eV, and may move the onsets by as much. The absorption at 589 nm could then be much stronger.", "The remaining notes are on the crystal's structure and ground state.", "Learned potentials relaxed some other structures of this formula and put them higher, and DFT didn't calculate them, so one may still be lower.", "The ground state's band edges weren't searched for again with spin–orbit coupling, so its gap with that may be too wide."]}, "run_times": {"this_property": ["HSE06 single point with band energies (24 atoms, 24 k-points, bands at 7 k-points): 45 s on 32 vCPUs (AMD EPYC).", "r²SCAN single point with independent-particle optics (24 atoms, 36 k-points, 18-point k-mesh for the optics, 240 bands, k·p interpolation between the k-points): 2.7 min on 4 vCPUs (AMD EPYC).", "r²SCAN single point with independent-particle optics (24 atoms, 36 k-points, 1 k-point for the optics, 36 empty bands): 20 s on 16 vCPUs (AMD EPYC).", "Together these used 40 vCPU-minutes."]}}